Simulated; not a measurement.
{"formula": "CaMnRhGe2", "space_group": "I-4m2", "property": "electric field gradients and quadrupole couplings", "method": {"name": "r²SCAN", "program": "dft", "known_error": "In our tests on 74 crystals, none a known magnet or with a U, 83 quadrupole couplings lay typically 10% from the measured ones, but small ones can be far off, and in four salts with nearly degenerate d orbitals Fe's Mössbauer splittings were mostly 1.6 to 3 times too large."}, "notes": ["The gradients are for atoms at rest. Vzz is the tensor's principal value of largest size. A coupling is the size of eQVzz/h, for the isotope's tabulated quadrupole moment Q (Stone, IAEA, INDC(NDS)-0833, 2021).", "The gradients are those of the magnetic state, whose order, uneven filling of the orbitals or slight distortion can give a site a gradient or an asymmetry that the structure's symmetry forbids. Where it makes a site's atoms differ, the largest is given. An NQR line leaves out the hyperfine field of that order, which would split it.", "The remaining notes are on the crystal's structure and ground state.", "r²SCAN can give a metal moments that are too large, or that the real one lacks, and can choose the wrong order."], "caution": "Some of these results are doubtful; see the notes after them.", "values": {"sites": {"Ca": {"Vzz_1e21_V_per_m2": -1.01, "asymmetry": 0.4, "isotope": "43Ca", "quadrupole_coupling_size_MHz": 1.0, "highest_NQR_line_MHz": 0.211}, "Mn": {"Vzz_1e21_V_per_m2": -1.32, "asymmetry": 0.87, "Vzz_axis": "at right angles to c", "isotope": "55Mn", "quadrupole_coupling_size_MHz": 10.5, "highest_NQR_line_MHz": 2.84}, "Rh": {"Vzz_1e21_V_per_m2": -1.57, "asymmetry": 0.99}, "Ge": {"Vzz_1e21_V_per_m2": 5.88, "asymmetry": 0.83, "isotope": "73Ge", "quadrupole_coupling_size_MHz": 27.9, "highest_NQR_line_MHz": 4.38}}}, "structure": {"cell": {"a": 4.07, "c": 10.859}, "sites": [["Ca", "2a", 0, 0, 0], ["Mn", "2c", 0, 0.5, 0.25], ["Rh", "2d", 0, 0.5, 0.75], ["Ge", "4e", 0, 0, 0.3816]], "relaxed_in": "r²SCAN", "starting_structure": "a calculated one, made by putting other elements into a structure from the Materials Project or the Crystallography Open Database and relaxing it with the learned potential PET-OMat"}, "ground_state": {"method": "r²SCAN", "program": "dft", "energy_above_hull_meV_per_atom": 32, "magnetic_order": "antiferromagnetic"}, "notes_on_the_results": {"notes": ["By Löwdin's projections, Mn's d orbitals hold 5.62 electrons, and dxy + dx²−y² − (dxz + dyz)/2 − dz² is −0.01, with z along the axis of Vzz. These counts move charge from anions to cations, so they compare only between sites with like neighbours, and to about 0.03 electron. A positive imbalance makes Vzz more positive, but uneven p orbitals, which aren't counted, often outweigh it.", "At Ca, Rh and Ge, a coarser mesh of k-points may change the gradient by up to a quarter, or by 0.04 × 10²¹ V/m² where it is small.", "Where the asymmetry is near 1, Vzz's sign and axis say little.", "The remaining notes are on the crystal's structure and ground state.", "In its magnetic order, a distortion shifts atoms by up to 0.01 Å, which is averaged out in the structure that is given."]}, "run_times": {"this_property": ["r²SCAN single point with electric field gradients, 2 runs (10 atoms, spin-polarised): 79 s (1,152 k-points) and 2.3 min (2,160 k-points) on 16 vCPUs (AMD EPYC).", "r²SCAN single point (10 atoms, 576 k-points, spin-polarised): 59 s on 16 vCPUs (AMD EPYC).", "Together these used 73 vCPU-minutes."]}}